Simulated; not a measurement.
{"formula": "Ba2YInTe5", "space_group": "Cmc2_1", "property": "an insulator's optical gap, which is its quasiparticle gap less the exciton's binding", "method": {"name": "G₀W₀ with the Wannier–Mott model, starting from the crystal as relaxed in r²SCAN+rVV10", "program": "dft", "as_run": ["Optical gap by G₀W₀, with the Wannier–Mott model in place of the Bethe–Salpeter equation, in the DFT code, from r²SCAN's states on its structure from r²SCAN+rVV10. Spin–orbit coupling, phonons and the ions' screening are left out."], "by_quantity": ["optical gap: G₀W₀ and the Wannier–Mott model, for the lowest exciton, which may be dark or indirect; with the binding by the Wannier–Mott model"], "in_general": "The lowest singlet exciton's binding energy is taken off G₀W₀'s gap from r²SCAN, which copper can make 1 eV too low. Spin–orbit coupling, phonons and the ions' screening are left out. The result missed 45 measured optical gaps above 3 eV by 0.4 eV on average, against HSE06's 0.8. It was 0.3 eV too high in d⁰ and f⁰ oxides under 5 eV, probably partly because our basis is incomplete, and averaged 0.3 too low above 5 eV. The DFT code calculates the quasiparticle levels and solves the equation. Our own scripts extrapolate both in k-points and basis, subtract the binding from the gap, and use the Wannier–Mott formula for an exciton that is too wide.", "caveats": ["No parameter was fitted to measurement, but r²SCAN is G₀W₀'s usual start here because it came nearest to measured gaps in tests, which may have included this crystal."]}, "notes": ["Optical gap by G₀W₀, with the Wannier–Mott model in place of the Bethe–Salpeter equation, in the DFT code, from r²SCAN's states on its structure from r²SCAN+rVV10. Spin–orbit coupling, phonons and the ions' screening are left out."], "structure": {"cell": {"a": 4.545, "b": 20.228, "c": 14.189}, "sites": [["Ba", "4a", 0, 0.1191, 0], ["Ba", "4a", 0, 0.1304, 0.3663], ["Y", "4a", 0, 0.2088, 0.6642], ["In", "4a", 0, 0.444, 0.249], ["Te", "4a", 0, 0.049, 0.6316], ["Te", "4a", 0, 0.2922, 0.0207], ["Te", "4a", 0, 0.3097, 0.3174], ["Te", "4a", 0, 0.3563, 0.681], ["Te", "4a", 0, 0.4956, 0.921]], "relaxed_in": "r²SCAN+rVV10", "starting_structure": "a measured one from the Crystallography Open Database"}, "values": {"optical_gap_by_G₀W₀_and_the_Wannier–Mott_model_in_eV": "1.75 (with the binding by the Wannier–Mott model)", "energy_of_the_lowest_direct_exciton_by_G₀W₀_and_the_Wannier–Mott_model_in_eV": 1.75, "excess_of_the_least_direct_gap_over_the_band_gap_by_G₀W₀_before_the_exciton_in_eV": 0, "binding_energy_of_the_exciton_that_the_optical_gap_counts_in_eV": "0.04 (by the Wannier–Mott model)", "band_gap_by_G₀W₀_before_the_exciton_in_eV": 1.79, "is_found_to_have_a_dark_or_weak_lowest_exciton_with_no_bright_line_within_0.4_eV_(counted_as_no_if_its_brightness_isn't_calculated)": false}, "notes_on_the_results": {"notes": ["Band gap by G₀W₀: 1.79 eV, direct, at Γ.", "The bands' curvature at r²SCAN's least direct gap suggests an exciton with a radius of 26 Å, too wide for the equation's k-meshes, so the equation wasn't tried. The Wannier–Mott model stands in, with r²SCAN's masses and an electronic permittivity of 7.56 by perturbation theory. It gives a binding energy of 0.04 eV. The exciton's brightness isn't calculated.", "Optical gap: 1.75 eV, with a numerical error of about 0.07 eV.", "Spin–orbit coupling narrows r²SCAN's gap by 0.23 eV, which isn't included."], "on_the_method": {"caveats": ["The bands' curvature at r²SCAN's least direct gap suggests an exciton with a radius of 26 Å, too wide for the equation's k-meshes, so the equation wasn't tried. The Wannier–Mott model stands in, with r²SCAN's masses and an electronic permittivity of 7.56 by perturbation theory. It gives a binding energy of 0.04 eV."], "uncertainty_of_the_calculation": {"optical gap": "0.07 eV"}}}, "run_times": {"this_calculation": ["G₀W₀@r²SCAN quasiparticle energies with their ground state, 3 runs (18 atoms): from 70 s (3 k-points, 1,725 bands, 105 eV screening cutoff) to 3.4 min (10 k-points, 1,605 bands, 100 eV screening cutoff) on 16 vCPUs, summing to 6.0 min.", "G₀W₀@r²SCAN quasiparticle energies with their ground state (18 atoms, 3 k-points, 1,605 bands, 100 eV screening cutoff): 2.5 min on 4 vCPUs (AMD EPYC).", "G₀W₀@r²SCAN quasiparticle energies with their ground state, 2 runs (18 atoms, 3 k-points): 2.5 min (3,271 bands, 165 eV screening cutoff) and 11 min (6,341 bands, 260 eV screening cutoff) on 60 vCPUs (AMD EPYC).", "r²SCAN+rVV10 single point with band energies (18 atoms, 20 k-points, bands at 1 k-point): 19 s on 4 vCPUs (AMD EPYC).", "r²SCAN single point, 2 runs (18 atoms): 39 s (20 k-points) and 40 s (81 k-points) on 4 vCPUs.", "r²SCAN single point with band energies, 3 runs (18 atoms, 20 k-points): from 23 s (bands at 1 k-point) to 62 s (bands at 4 k-points) on 4 vCPUs, summing to 2.1 min.", "r²SCAN single point with band energies (18 atoms, 81 k-points, bands at 53 k-points): 32 s on 16 vCPUs (AMD EPYC).", "r²SCAN DFPT permittivity and Born charges with their ground state (18 atoms, 80 k-points, 336-point k-mesh for the field's response in a reduced basis): 8.5 min on 32 vCPUs (AMD EPYC).", "r²SCAN+SOC single point with band energies (18 atoms, 20 k-points, with a search for the band edges over many further k-points): 3.0 min on 16 vCPUs (Intel Xeon).", "Together these used 21 vCPU-hours."]}}